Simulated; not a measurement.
{"formula": "HgZnS2", "space_group": "P-4m2", "property": "point defect", "of": {"defect": "Er on Hg's site"}, "method": {"name": "r²SCAN supercell at one k-point, searched from several starting structures in PBEsol, corrected for its size, and set against HSE06's band edges, with the 4f electrons of Er held in the core, as many as Er³⁺ has", "program": "VASP 6.6.1, with our DFT code for the band edges and the permittivity, and pydefect 0.10.1 for the correction", "known_error": "This sort of defect wasn't checked systematically, but donors' levels deeper than 0.1 eV were 0.4 eV from measured ones on average, and anion vacancies' 0.6 eV; any level at which the 4f shell of Er gains or loses an electron is missing, and so is any charge that needs one; formation energies were 0.5 eV off for Schottky and Frenkel pairs, nearly all in halides, and a like calculation of neutral oxygen vacancies was 0.8 eV off."}, "notes": ["Charges from +1 to −1 were calculated, in a supercell of 48 atoms whose images lie 10.6 Å apart. There, at one mean-value k-point, away from Γ, VASP relaxed ten defect structures with PBEsol, and then, with r²SCAN, the best at each charge that the defect held. A relaxation stops, often at its first step in the second functional, once it is predicted to gain under 4 meV more in the first or 8 meV in the second, and that gain is counted. One that runs out of steps may have up to 50 meV left. The size correction (after Kumagai and Oba) uses a static permittivity of 11.9 to 17.4 by axis.", "Only the nearest neighbours are listed, so longer bonds may be left out."], "caution": "Some of these results are doubtful; see the notes after them.", "values": {"host_band_gap_eV": 1.54, "stable_charges": [1, 0], "transition_levels": [{"charges": "+1/0", "above_valence_band_eV": 1.53, "below_conduction_band_eV": 0.01, "kind": "shallow donor"}], "formation_energy_with_fermi_level_at_valence_band_top_eV": {"+1": -0.04, "0": 1.49}, "formation_energy_with_fermi_level_in_mid_gap_eV": 0.73, "growth_for_these_energies": {"favours_the_defect": "most", "chemical_potentials_from_elements_at_0_K_eV": {"Er": -5.3, "Hg": 0.0}, "in_equilibrium_with": ["the phases into which the crystal would decompose, in its place", "elemental Hg", "solid HgS from the Materials Project", "solid Er₂S₃ (structure by analogy)"]}}, "structure": {"cell": {"a": 3.963, "c": 5.744}, "sites": [["Hg", "1a", 0, 0, 0], ["Zn", "1c", 0.5, 0.5, 0.5], ["S", "2g", 0, 0.5, 0.28]], "relaxed_in": "r²SCAN", "starting_structure": "a calculated one from the Open Quantum Materials Database"}, "ground_state": {"method": "r²SCAN", "program": "our DFT code", "energy_above_hull_meV_per_atom": 34, "magnetic_order": "none"}, "notes_on_the_results": {"notes": ["Aligned by the mean electrostatic potential, HSE06's valence-band top lies 0.38 eV below r²SCAN's, and its conduction-band bottom 0.24 eV above r²SCAN's, whose gap is 0.91 eV with the supercell's settings. These values leave out spin–orbit coupling, which narrows the ground state's gap by 0.02 eV. Unless it is said below, a deep level stays put while those edges move, so its depth changes by that edge's shift.", "The level (+1/0) is shallow: no deeper state of its electron was found by a search that began in PBEsol, and a hydrogen-like model with a calculated band mass of 0.13 free-electron masses binds it by under 0.01 eV.", "At a charge of +1, it has 4 S at 2.56 Å, where Hg had 4 S at 2.55 Å.", "These energies put the crystal 34 meV per atom above its competing phases of other formulas, so it is taken as level with them, which narrows the chemical potentials' range or fixes them.", "The 4f electrons of Er are held in the core, so any band edge, level or trapping that they would bring is left out. At a charge of −1 the extra electrons spread widely from each of the search's usual starting structures that settled in PBEsol, whose conduction band lies too low. So three distorted starting structures were relaxed again at a k-point where that band lies 0.62 eV higher. The lowest structure that kept those electrons localised was relaxed in r²SCAN at the usual k-point, and kept them there too.", "With the Fermi level at the valence-band top, the formation energy is 4.22 eV at a charge of −1. By these runs that charge is never stable, and in a larger cell the defect may not keep it.", "With the Fermi level less than 0.04 eV above the valence-band top its energy is below zero, so it would form until it had pushed the Fermi level back.", "The remaining notes are on the crystal's structure and ground state.", "Learned potentials relaxed some other structures of this formula and put them higher, and DFT didn't calculate them, so one may still be lower.", "Without spin–orbit coupling, a narrow gap in r²SCAN of a compound of Sb, Te, Hg or Tl can be too wide as well as too narrow."]}, "run_times": {"this_property": ["Our DFT code, r²SCAN single point (4 atoms, 96 k-points): 6 s on 4 vCPUs (AMD EPYC).", "Our DFT code, HSE06 single point with band energies (4 atoms, 245 k-points, bands at 2 k-points): 23 s on 16 vCPUs (AMD EPYC).", "Our DFT code, r²SCAN single point with band energies (4 atoms, 216 k-points, bands at 4 k-points): 6 s on 4 vCPUs (AMD EPYC).", "Our DFT code, r²SCAN DFPT Γ-point phonons, permittivity and Born charges with their ground state (4 atoms, 256 k-points, 864-point k-mesh for the density and further k-points of its own for the field's response): 69 s on 4 vCPUs (AMD EPYC).", "pydefect, finite-size charge corrections, 10 runs: 2 to 3 s each on 4 vCPUs (AMD EPYC), summing to 21 s.", "Its runs, timed or not, include those on the perfect crystal, and any on an element, but not those behind its hull of competing phases."]}}